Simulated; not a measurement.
{"formula": "SrCuOSe", "space_group": "P6_3mc", "property": "magnetic moments under pressure", "method": {"name": "r²SCAN, from cells of slightly less and more volume with the shape and atoms relaxed, at 0 K", "program": "dft", "known_error": "In our tests of r²SCAN on three strongly magnetic metals, the net moment's fall with pressure was within 12% of the measured one in two of them, but three times too small in YFe₂, and in 29 crystals whose d ln m/d ln V was 1 or more, another meta-GGA found no magnetic order in half, and typically differed by a factor of two in the rest."}, "notes": ["The remaining notes are on the crystal's structure and ground state.", "r²SCAN binds monovalent Cu in oxides too weakly against divalent Cu and the metal, by about 0.1 eV for each Cu atom in our test against measurement. So it makes Cu₂O unstable against CuO and Cu, though the real one is stable."], "caution": "The crystal's structure or ground state is in some doubt; see the notes after the results.", "structure": {"cell": {"a": 3.981, "c": 11.528}, "sites": [["Sr", "2b", "1/3", "2/3", 0], ["Cu", "2a", 0, 0, 0.2225], ["O", "2a", 0, 0, 0.058], ["Se", "2b", "1/3", "2/3", 0.2899]], "relaxed_in": "r²SCAN", "starting_structure": "a calculated one from the Alexandria database"}, "values": {"log_moment_slope_with_log_volume": 1.69, "hydrostatic_bulk_modulus_GPa": 61.7}, "ground_state": {"method": "r²SCAN", "program": "dft", "energy_above_hull_meV_per_atom": 104, "magnetic_order": "ferromagnetic", "kind_of_order_is_decided_in_this_method": false}, "notes_on_the_results": {"notes": ["With 2% less and more volume (steps of 0.02 in ln V), and the shape and atoms relaxed, in the same magnetic order, the pressure changes by +1.30 and −1.17 GPa, which is a bulk modulus of 61.7 GPa. Each 1% of volume changes a by 0.25% and c by 0.50%.", "The integral of the spin density's size, which is 0.15 μB per atom, changes by −3.47% when squeezed and by +3.29% when stretched, so d ln m/d ln V is 1.69. The net moment changes by −0.018 and +0.017 μB per formula unit.", "The remaining notes are on the crystal's structure and ground state.", "The magnetic order is undecided, since the lowest states are too close to rank with confidence. DFT often gives a metal weak moments that the real one lacks, so this one's may not be real."]}, "run_times": {"this_property": ["r²SCAN relaxation in a fixed cell, 5 runs (8 atoms, 735 k-points, spin-polarised): from 15 s (2 steps) to 27 s (4 steps) on 16 vCPUs (AMD EPYC), summing to 1.7 min."]}}